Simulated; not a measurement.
{"formula": "Pd7Ag", "space_group": "Fm-3m", "property": "electric field gradients and quadrupole couplings", "method": {"name": "r²SCAN", "program": "our DFT code", "known_error": "In our tests on 74 crystals, none a known magnet or with a U, 83 quadrupole couplings lay typically 10% from the measured ones, but small ones can be far off, and in four salts with nearly degenerate d orbitals Fe's Mössbauer splittings were mostly 1.6 to 3 times too large."}, "notes": ["The gradients are for atoms at rest. Vzz is the tensor's principal value of largest size. A coupling is the size of eQVzz/h, for the isotope's tabulated quadrupole moment Q (Stone, IAEA, INDC(NDS)-0833, 2021). A site's number counts its element's sites in the structure's order.", "The gradients are those of the magnetic state, whose order, uneven filling of the orbitals or slight distortion can give a site a gradient or an asymmetry that the structure's symmetry forbids. Where it makes a site's atoms differ, the largest is given. An NQR line leaves out the hyperfine field of that order, which would split it."], "caution": "Some of these results are doubtful; see the notes after them.", "structure": {"cell": {"a": 7.868}, "sites": [["Pd", "4a", 0, 0, 0], ["Pd", "24d", 0, 0.25, 0.25], ["Ag", "4b", 0.5, 0.5, 0.5]], "relaxed_in": "r²SCAN", "starting_structure": "a calculated one from the Alexandria database"}, "values": {"sites": {"Pd1": {"Vzz_1e21_V_per_m2": 0.0}, "Pd2": {"Vzz_1e21_V_per_m2": -1.85, "asymmetry": 0.99, "isotope": "105Pd", "quadrupole_coupling_size_MHz": 29.5, "highest_NQR_line_MHz": 7.8}, "Ag": {"Vzz_1e21_V_per_m2": 0.0}}}, "ground_state": {"method": "r²SCAN", "program": "our DFT code", "energy_above_hull_meV_per_atom": 3, "magnetic_order": "ferromagnetic"}, "notes_on_the_results": {"notes": ["By Löwdin's projections, Pd2's d orbitals hold 9.31 electrons, and dxy + dx²−y² − (dxz + dyz)/2 − dz² is −0.07, with z along the axis of Vzz. These counts move charge from anions to cations, so they compare only between sites with like neighbours, and to about 0.03 electron. A positive imbalance makes Vzz more positive, but uneven p orbitals, which aren't counted, often outweigh it.", "The gradient at Pd2 is what is left of large parts that cancel. In our repeats of gradients over 0.3 × 10²¹ V/m² that passed our other checks, our DFT code's and VASP's sizes differed by over a quarter at 3 of 36 sites of Pd and 12 of 55 of Pt.", "Where the asymmetry is near 1, Vzz's sign and axis say little.", "The remaining notes are on the crystal's structure and ground state.", "DFT often gives a metal weak moments that the real one lacks, so this one's may not be real."]}, "run_times": {"this_property": ["Our DFT code, r²SCAN single point with electric field gradients (8 atoms, 15×15×15 k-mesh, spin-polarised): 24 s on 16 vCPUs (AMD EPYC).", "Our DFT code, r²SCAN single point with electric field gradients (8 atoms, 12×12×12 k-mesh, spin-polarised): 44 s on 4 vCPUs (AMD EPYC).", "Our DFT code, r²SCAN single point (8 atoms, 9×9×9 k-mesh, spin-polarised): 31 s on 4 vCPUs (AMD EPYC).", "Together these used 11 vCPU-minutes."]}}